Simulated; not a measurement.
{"formula": "K2AuP", "space_group": "Cmcm", "property": "relaxed structure and formation energy", "method": {"name": "r²SCAN+rVV10", "program": "dft", "known_error": "On compounds with a large volume per atom in our tests, it missed measured formation enthalpies by 0.06 eV per atom and volumes by 1.7% on average. Its competing phases and elements may have used one too. Put on one zero, their energies agreed within 0.13 meV per atom in nine of ten, but about one magnetic run in fifty ended in another state."}, "notes": ["A learned potential took the relaxation's first steps, and DFT finished it. No distortion of lower symmetry was looked for, except any that an order of spins or orbitals brings, so the crystal may be unstable against one.", "The values with spin–orbit coupling rest on a further run, with no atom moved. All the others leave it out.", "The hull is built from a list of measured and predicted phases of these elements, in the same method. Most of those were relaxed by a learned potential and then loosely by DFT, which in a few left the potential's cell as it was.", "In our tests the cohesive energies of 22 transition metals missed by 0.4 eV per atom on average, and a compound carries its elements' errors in proportion.", "The formation energy is relative to bcc K, fcc Au and black P (measured enthalpies usually start from red P or else from white P, which lies higher).", "Our list of phases has no other structure of this formula, so none was compared.", "The gap in r²SCAN+rVV10 is typically 20 to 30% too narrow, by our tests."], "structure": {"cell": {"a": 9.68, "b": 7.396, "c": 6.086}, "sites": [["K", "8g", 0.1716, 0.3541, 0.25], ["Au", "4a", 0, 0, 0], ["P", "4c", 0, 0.7485, 0.25]], "relaxed_in": "r²SCAN+rVV10", "before_relaxation": {"source": "a measured one from the Crystallography Open Database", "space_group": "Cmcm", "cell": {"a": 9.787, "b": 7.395, "c": 6.168}, "sites": [["K", "8g", 0.1722, 0.3549, 0.25], ["Au", "4a", 0, 0, 0], ["P", "4c", 0, 0.7521, 0.25]]}}, "values": {"formation_energy_eV_per_atom": -0.578, "energy_above_hull_meV_per_atom": 0, "cohesive_energy_eV_per_atom": 2.88, "band_gap_eV": 1.11, "gap_is_direct": true, "least_direct_gap_eV": 1.11, "density_g_per_cm3": 4.67, "volume_Å3_per_atom": 27.23, "magnetic_order": "none", "formation_energy_with_spin_orbit_eV_per_atom": -0.578, "band_gap_with_spin_orbit_eV": 1.01, "least_direct_gap_with_spin_orbit_eV": 1.01, "dimensions_of_bonding": 3, "is_polar": false, "nearest_neighbours_Å": {"Au–P": 2.4, "K–P": 3.27}, "neighbours": {"K": "4 P (1 at 3.27, 1 at 3.36 and 2 at 3.55 Å), 1 K at 3.32 Å and 2 Au at 3.45 Å [KP₄, with angles of 87, 114, 118 and 133°]", "Au": "2 P at 2.40 Å (180° apart) and 2 Au at 3.04 Å", "P": "2 Au at 2.40 Å (79° apart) and 8 K (2 at 3.27, 2 at 3.36 and 4 at 3.55 Å)"}, "lowest_mixture_of_other_formulas": [{"formula": "K5AuP2", "space_group": "P6_3/mmc", "share_of_atoms": 0.5, "formation_energy_eV_per_atom": -0.489, "structure_is_from": "the Materials Project"}, {"formula": "K3Au3P2", "space_group": "R-3m", "share_of_atoms": 0.5, "formation_energy_eV_per_atom": -0.541, "structure_is_by_analogy": true}], "energy_above_that_mixture_meV_per_atom": -64}, "measured": ["Measured at an unlisted temperature: a = 9.787 Å, b = 7.395 Å and c = 6.168 Å (Zeitschrift für Kristallographie 197, 277, 1991; COD 1008465). The relaxed volume is 2.4% smaller. In the measured cell, the relaxed fractional coordinates put every atom within 0.03 Å of its measured place.", "Measured: volume 27.90 Å³/atom (diffraction)."], "notes_on_the_results": {"notes": ["The relaxed crystal is itself among the listed phases, one from the Materials Project, and the Materials Project or the COD lists a sample in its space group.", "No moments survive from a start with parallel spins.", "The band gap is direct, at Γ."]}, "run_times": {"relaxation_and_ground_state": ["r²SCAN+rVV10 single point, 3 runs (8 atoms): from 7 s (32 k-points) to 11 s (180 k-points) on 4 vCPUs (AMD EPYC), summing to 27 s.", "r²SCAN+rVV10 relaxation (8 atoms, 36 k-points, 6 steps): 14 s on 4 vCPUs (AMD EPYC).", "r²SCAN+rVV10 single point with band energies, 2 runs (8 atoms, 48 k-points): 7 s (bands at 8 k-points) and 16 s (bands at 70 k-points) on 4 vCPUs (AMD EPYC).", "r²SCAN+rVV10+SOC single point with band energies (8 atoms, 32 k-points, bands at 10 k-points): 6 s on 16 vCPUs (AMD EPYC).", "Together these used 5.9 vCPU-minutes."]}}